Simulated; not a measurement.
{"formula": "Cs2Mn3S4", "space_group": "Ibam", "property": "band gap", "method": {"name": "HSE06, without phonons or spin–orbit coupling", "program": "dft", "known_error": "In our tests on eight chalcogenides of divalent manganese, HSE06 missed the measured gap by 0.3 eV on average, and was about 1 eV too narrow in the one oxide."}, "notes": ["Excitations within a partly filled d shell can absorb light far below this gap.", "Coordinates of k are in the reciprocal axes of the conventional cell.", "The remaining notes are on the crystal's structure and ground state.", "r²SCAN+rVV10 can choose the wrong magnetic order, or give one to a crystal that really has none."], "caution": "The crystal's structure or ground state is in some doubt; see the notes after the results.", "structure": {"cell": {"a": 5.802, "b": 11.371, "c": 14.058}, "sites": [["Cs", "8j", 0.2331, 0.3797, 0], ["Mn", "4a", 0, 0, 0.25], ["Mn", "8g", 0, 0.262, 0.25], ["S", "16k", 0.2263, 0.1329, 0.1543]], "relaxed_in": "r²SCAN+rVV10", "starting_structure": "a measured one from the Crystallography Open Database"}, "values": {"band_gap_eV": 3.41, "gap_type": "indirect", "valence_top_at": "zone-boundary point k = (0.5, 0, 0.5)", "conduction_bottom_at": "zone-boundary point k = (0, 0, 1)", "least_direct_gap_eV": 3.55, "least_direct_gap_at": "Γ"}, "ground_state": {"method": "r²SCAN+rVV10", "program": "dft", "energy_above_hull_meV_per_atom": 0, "band_gap_eV": 2.24, "magnetic_order": "antiferromagnetic"}, "notes_on_the_results": {"notes": ["The remaining notes are on the crystal's structure and ground state.", "Only estimates put some other structures of this formula higher, so one may still be lower. They rest partly on a stored DFT result in the DFT code's r²SCAN, shifted by a fit to the scale of the DFT code's r²SCAN+rVV10, and partly on a structure that a learned potential relaxed, and DFT didn't."]}, "run_times": {"this_property": ["HSE06 single point with band energies (18 atoms, 24 k-points, bands at 1 k-point, spin-polarised): 1.8 min on 16 vCPUs (AMD EPYC)."]}}